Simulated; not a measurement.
{"formula": "CuHg2GaS4", "space_group": "I-4", "property": "point defect", "of": {"defect": "Ga vacancy"}, "method": {"name": "r²SCAN supercell at one k-point, searched from several starting structures in PBEsol, corrected for its size, and set against HSE06's band edges", "program": "VASP 6.6.1, with our DFT code for the band edges and the permittivity, and pydefect 0.10.1 for the correction", "known_error": "This sort of defect wasn't checked systematically, but donors' levels deeper than 0.1 eV were 0.4 eV from measured ones on average, and anion vacancies' 0.6 eV; formation energies were 0.5 eV off for Schottky and Frenkel pairs, nearly all in halides, and a like calculation of neutral oxygen vacancies was 0.8 eV off."}, "notes": ["Charges from +3 to −3 were calculated, in a supercell of 48 atoms whose images lie 10.5 Å apart. There, at one mean-value k-point, away from Γ, VASP relaxed 32 defect structures with PBEsol, and then, with r²SCAN, the best at each charge that the defect held. A relaxation stops, often at its first step in the second functional, once it is predicted to gain under 4 meV more in the first or 8 meV in the second, and that gain is counted. One that runs out of steps may have up to 50 meV left. The size correction (after Kumagai and Oba) uses a static permittivity of 16 to 21 by axis, from our DFT code's perturbation theory with r²SCAN. That functional gives this crystal a direct gap of only 0.18 eV, so the permittivity is a rough one, from a coarse k-mesh that avoids the points of high symmetry.", "At a charge of −1 or above, the vacancy's holes can bond the anions around it in many ways. So further starting structures brought those anions together, or moved one towards the empty site. The most promising new structures, if any, were also relaxed in r²SCAN, and count where it finds them clearly lower. A still lower one isn't ruled out.", "The remaining notes are on the crystal's structure and ground state.", "r²SCAN puts Cu's and Ag's filled d levels too high, so such a compound's gap is typically 0.6 to 1.1 eV too narrow, and can close."], "structure": {"cell": {"a": 5.661, "c": 10.972}, "sites": [["Cu", "2a", 0, 0, 0], ["Hg", "2b", 0, 0, 0.5], ["Hg", "2c", 0, 0.5, 0.25], ["Ga", "2d", 0, 0.5, 0.75], ["S", "8g", 0.2075, 0.2506, 0.8758]], "relaxed_in": "r²SCAN", "starting_structure": "a calculated one from the Alexandria database"}, "values": {"host_band_gap_eV": 0.98, "stable_charges": null, "transition_levels": [{"charges": "+3/+2", "above_valence_band_eV": null, "below_conduction_band_eV": null}, {"charges": "+2/+1", "above_valence_band_eV": null, "below_conduction_band_eV": null}, {"charges": "+1/0", "above_valence_band_eV": null, "below_conduction_band_eV": null}, {"charges": "0/-1", "above_valence_band_eV": null, "below_conduction_band_eV": null}, {"charges": "-1/-3", "above_valence_band_eV": null, "below_conduction_band_eV": null}], "formation_energy_with_fermi_level_at_valence_band_top_eV": {"+3": null, "+2": null, "+1": 1.59, "0": null, "-1": null, "-3": null}, "formation_energy_with_fermi_level_in_mid_gap_eV": null, "growth_for_these_energies": {"favours_the_defect": "most", "chemical_potentials_from_elements_at_0_K_eV": {"Ga": -2.19}, "in_equilibrium_with": ["the phases into which the crystal would decompose, in its place", "elemental S", "solid CuGaS₂ from the Materials Project", "solid Cu₂GaS₃ from Alexandria"]}, "opposite_growth": {"chemical_potentials_from_elements_at_0_K_eV": {"Ga": -1.41}, "in_equilibrium_with": ["the phases into which the crystal would decompose, in its place", "elemental Hg", "solid HgS from the Materials Project", "solid HgGa₂S₄ from the Materials Project"], "adds_to_formation_energy_eV": 0.78}, "unpaired_electrons": {"+3": 0, "+2": 1, "+1": 0, "0": 1, "-1": null, "-3": null}}, "ground_state": {"method": "r²SCAN", "program": "our DFT code", "energy_above_hull_meV_per_atom": 17, "magnetic_order": "none"}, "notes_on_the_results": {"notes": ["Aligned by the mean electrostatic potential, HSE06's valence-band top lies 0.58 eV below r²SCAN's, and its conduction-band bottom 0.21 eV above r²SCAN's, whose gap is 0.19 eV with the supercell's settings. These values leave out spin–orbit coupling, which narrows the ground state's gap by 0.04 eV. Unless it is said below, a deep level stays put while those edges move, so its depth changes by that edge's shift.", "At a charge of −3, its 4 nearest S (at first 2.30 Å away) move about 0.1 Å inwards. At a charge of −1, its 4 nearest S (at first 2.30 Å away) move by 0.1 to 0.5 Å inwards, and two S have formed a bond of 2.14 Å. At a charge of 0, with one unpaired electron and 60% of the atoms' spin on four Cu and two S, its 4 nearest S (at first 2.30 Å away) move by 0.1 to 0.5 Å inwards, and two S have formed a bond of 2.09 Å. At a charge of +1, one S atom nearby moves 1.9 Å, into the empty site, and then has 2 S at 2.09 Å. At a charge of +2, with one unpaired electron and 63% of the atoms' spin on two S and one Cu, one S atom nearby moves 2.1 Å, into the empty site, and then has 2 S at 2.08 Å.", "These energies put the crystal 17 meV per atom above its competing phases of other formulas, which is within the functional's error, so it is taken as level with them, which narrows the chemical potentials' range or fixes them.", "This method gives each carrier all of its band edge's move from r²SCAN to HSE06, or none of it, though a carrier may really take a part. Carriers that several atoms near the defect share are given none, which may leave the calculated state too low at a charge of +3, +2 and 0. Carriers in a wide orbital are given all of it, which raises the calculated state by 0.6 eV at a charge of −2, and may be too much. So the energy at a charge of +3, +2, 0 or −2 turns on that, and isn't settled. That leaves the list of stable charges and the levels (+3/+2), (+2/+1), (+1/0), (0/−1) and (−1/−3) unsettled.", "With the Fermi level at the conduction-band bottom, Cu on Ga's site and a distant vacancy of Cu together seem to cost less, so there this vacancy may turn into such a pair.", "The energy at a charge of 0 and the levels beside it aren't settled, since they turn on whether one of its orbitals shifts with a band edge from r²SCAN to HSE06. The size correction reaches 1.5 eV, so the energy at a charge of −3 is less sure. Its structure at a charge of +3 isn't described here, and may differ by bonds that are broken or made. Only the nearest neighbours are listed, so longer bonds may be left out.", "Separate calculations, on this crystal or similar ones, suggest that, at a charge of −1, −2 or −3, the vacancy may have a lower structure than this search found, in which an atom of another element has left its own site for the empty one. So the values that this is estimated to change most aren't given, and others may be off by some tenths of an eV. The other values and notes are for the structures that were found, which may persist behind a barrier that wasn't calculated."]}, "run_times": {"this_property": ["Our DFT code, r²SCAN single point (8 atoms, 4×4×4 k-mesh): 7 s on 4 vCPUs (AMD EPYC).", "Our DFT code, HSE06 single point, 2 runs (8 atoms, 5×5×5 k-mesh): 52 to 75 s each on 16 vCPUs (AMD EPYC).", "Our DFT code, HSE06 single point with band energies (8 atoms, 5×5×5 k-mesh, bands at 3 k-points): 89 s on 16 vCPUs (AMD EPYC).", "Our DFT code, r²SCAN single point with band energies (8 atoms, 5×5×5 k-mesh, bands at 4 k-points): 8 s on 4 vCPUs (AMD EPYC).", "Our DFT code, r²SCAN DFPT permittivity and Born charges with their ground state (8 atoms, 4×4×4 k-mesh): 1.9 min on 16 vCPUs (AMD EPYC).", "Our DFT code, r²SCAN DFPT Γ-point phonons with their ground state (8 atoms, 4×4×4 k-mesh): 7.2 min on 16 vCPUs (AMD EPYC).", "pydefect, finite-size charge corrections, 40 runs: 2 to 4 s each on 4 vCPUs, summing to 88 s.", "Its runs, timed or not, include those on the perfect crystal, and any on an element, but not those behind its hull of competing phases."]}}